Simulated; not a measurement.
{"formula": "RaCe2MnS5", "space_group": "I4/mcm", "property": "orbital make-up of the electronic states", "method": {"name": "r²SCAN, with Löwdin's projections of the states", "program": "our DFT code", "known_error": "In our tests on 61 crystals, our DFT code and VASP agreed within 0.05 eV on a centre and 1 point on a share nine times in ten, but another choice of orbitals often changes a share by 10 to 60% of itself, and typically moves a centre by 0.1 eV, or by 0.3 for an early metal's d and 0.7 for a metal's p."}, "notes": ["Our DFT code projects the states on free atoms' orbitals, made orthogonal by Löwdin's method, and our own script averages over energy, so counts and shares are approximate.", "A shell's centre is the mean energy of the middle 80% of its filled states, over all its element's atoms, and its marks are the means around their 10% and 90% points. Its count includes its share of the bonds, so a formally empty shell has one too.", "Energies are from the valence-band top, and states are counted down to −12 eV, or −17 for Ce 5d and S 3p. A shell may have gaps between its marks, so its centre is a mean and needn't be a level. Weight in a distant band can pull a mark far out, and the centre too.", "The shares of the highest filled and the lowest empty state are means over any states that are degenerate with them. Those within 0.3 eV can differ, since a flatter band nearby can outweigh that state.", "The rest of the states lies in shells that aren't named, such as most elements' outer s, or in no orbital, as between the atoms. Most metals' empty p shells aren't projected on, so their neighbours' counts and shares take in part of that weight.", "The empty d shell of Ra is projected on for the shares, and not for the counts.", "The d shells of Ra and Ce are wide enough to take in part of the neighbours' states, so their weight in the filled states can be too high.", "These states are calculated without spin–orbit coupling, which would split Ce 4f.", "The remaining notes are on the crystal's structure and ground state.", "Nearly all the compounds of Ra from which the hull is built are copies of like elements' compounds, so a missing competing phase is likelier than usual.", "r²SCAN leaves the 4f electron of trivalent Ce at the Fermi level, which can make an insulator a metal. A partly filled 4f shell has several states in r²SCAN, and a calculation can end in one that is up to 0.1 eV per atom above the lowest.", "Beside the open 4f shell of trivalent Ce, Eu or Yb, the gap in r²SCAN usually opens at the 4f levels, and was 4 to 8 times too narrow in our tests on five oxides.", "r²SCAN can choose the wrong magnetic order, or give one to a crystal that really has none."], "caution": "The crystal's structure or ground state is in some doubt; see the notes after the results.", "structure": {"cell": {"a": 7.991, "c": 13.861}, "sites": [["Ra", "4a", 0, 0, 0.25], ["Ce", "8h", 0.1628, 0.6628, 0], ["Mn", "4b", 0, 0.5, 0.25], ["S", "4c", 0, 0, 0], ["S", "16l", 0.1495, 0.6495, 0.3671]], "relaxed_in": "r²SCAN", "starting_structure": "a guess, made by putting other elements into another crystal's structure, with its cell estimated from like compounds, by learned potentials and a fit to DFT's volumes"}, "values": {"filled_shells": {"Ce 5d": {"electrons_per_atom": 1.8, "centre_eV": null, "lower_mark_eV": null, "upper_mark_eV": -2.0}, "Ce 4f": {"electrons_per_atom": 1.2, "centre_eV": -0.33, "lower_mark_eV": -2.5, "upper_mark_eV": 0.0}, "Mn 3d": {"electrons_per_atom": 5.3, "centre_eV": -3.4, "lower_mark_eV": -4.8, "upper_mark_eV": -1.4}, "S 3p": {"electrons_per_atom": 4.9, "centre_eV": -3.18, "lower_mark_eV": -4.7, "upper_mark_eV": -1.6}}, "shares_within_0.3_eV_of_the_valence_band_top_percent": {"Ce 4f": 96, "Ce 5d": 2, "S 3p": 1}, "shares_within_0.3_eV_of_the_conduction_band_bottom_percent": {"Ce 4f": 84, "Ce 5d": 8, "Mn 3d": 4, "Ra 6d": 1, "S 3p": 1, "the rest": 2}, "shares_of_the_highest_filled_state_percent": {"Ce 4f": 94, "S 3p": 5, "Ce 5d": 1}, "shares_of_the_lowest_empty_state_percent": {"Ce 4f": 48, "Ce 5d": 38, "Mn 3d": 5, "Ra 6d": 4, "the rest": 5}, "other_spins_edge_below_the_valence_band_top_eV": 0.85, "other_spins_edge_above_the_conduction_band_bottom_eV": 0.32, "top_and_bottom_have_opposite_spins": false}, "ground_state": {"method": "r²SCAN", "program": "our DFT code", "energy_above_hull_meV_per_atom": 0, "magnetic_order": "ferrimagnetic", "kind_of_order_is_decided_in_this_method": false}, "notes_on_the_results": {"notes": ["Part of Ce 5d lies far down, among the s bands, which pull its lower mark down to −12.8 eV, and can pull its centre too, which comes out at −4.52 eV, so neither is given as a value.", "The remaining notes are on the crystal's structure and ground state.", "The magnetic order is undecided, since the lowest states are too close to rank with confidence.", "A distortion to a lower symmetry strains the crystal by up to 0.2% and shifts atoms by up to 0.06 Å, which is averaged out in the structure that is given."]}, "run_times": {"this_property": ["Our DFT code, r²SCAN single point with density of states, 2 runs (36 atoms, 48 k-points, 196-point k-mesh for the density of states, spin-polarised): 13 to 20 min each on 32 vCPUs.", "Of these, the runs added for the analysis of the shells (methods run: r²SCAN) used 6.7 vCPU-hours.", "Of these, the runs added for the analysis of the band edges (methods run: r²SCAN) used 11 vCPU-hours.", "A calculation may also rest on runs that weren't added for it."]}}